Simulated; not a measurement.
{"formula": "Ag2Au4Sn", "space_group": "Cmmm", "property": "Mössbauer parameters", "of": {"nucleus": "119Sn"}, "method": {"name": "r²SCAN", "program": "dft", "known_error": "In our tests its isomer shifts missed 27 measured ones by 0.12 mm/s on average, and its splittings were typically a quarter off, and too large for tin(II)."}, "notes": ["The parameters are for atoms at rest. Velocities are for the γ ray of 23.87 keV. The splitting has the sign of eQVzz, for the excited level's tabulated quadrupole moment Q of −132 mb (Stone, IAEA, INDC(NDS)-0833, 2021).", "The isomer shift is against CaSnO₃ or SnO₂, from the density at the nucleus by a straight line that is fitted to the measured shifts of 27 sites. How well it ranks similar crystals hasn't been tested.", "Spin–orbit coupling is left out, which can move the gradients at and beside Au and Sn. In our tests it moved some heavy elements' by next to nothing, and Bi's in Bi₂Se₃ by over half."], "structure": {"cell": {"a": 5.677, "b": 9.894, "c": 4.981}, "sites": [["Ag", "4i", 0, 0.2466, 0], ["Au", "4f", 0.25, 0.25, 0.5], ["Au", "4g", 0.2446, 0, 0], ["Sn", "2c", 0.5, 0, 0.5]], "relaxed_in": "r²SCAN", "starting_structure": "a calculated one from the Alexandria database"}, "values": {"sites": {"Sn": {"isomer_shift_mm_per_s": 2.24, "quadrupole_splitting_mm_per_s": 0.27, "Vzz_1e21_V_per_m2": -3.13, "asymmetry": 0.41, "Vzz_axis": "along b"}}}, "ground_state": {"method": "r²SCAN", "program": "dft", "energy_above_hull_meV_per_atom": 112, "magnetic_order": "none"}, "notes_on_the_results": {"notes": ["At Sn, a coarser mesh of k-points changes the quadrupole splitting by 0.02 mm/s.", "By Löwdin's projections, Sn's valence shell holds 1.69 s and 2.86 p electrons, of which the p orbital along the axis of Vzz holds 0.98 electrons, and the two across it 0.94 each on average. These counts move charge from anions to cations, so they compare only between sites with like neighbours, and to about 0.03 electron. In our tests an imbalance of under 0.2 electron followed the gradient poorly. In a few test crystals an s electron was worth about +3.6 mm/s of shift, and a p electron −0.4."]}, "run_times": {"this_property": ["r²SCAN single point with electric field gradients, 2 runs (7 atoms): 13 s (1,344 k-points) and 26 s (2,880 k-points) on 16 vCPUs (Intel Xeon).", "r²SCAN single point (7 atoms, 672 k-points): 40 s on 4 vCPUs (Intel Xeon).", "Together these used 13 vCPU-minutes."]}}